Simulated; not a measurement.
{"formula": "SrGe2B2O8", "space_group": "Pnma", "property": "lattice thermal conductivity", "of": {"temperature_K": 300}, "method": {"name": "the phonons' Boltzmann equation with three-phonon, four-phonon and isotope scattering, and wave-like tunnelling between branches, on forces from r²SCAN", "program": "The DFT code, phono3py 4.13 and FourPhonon 1.3, with our own scripts for the force constants", "known_error": "In our test of r²SCAN near 300 K on 44 crystals that are bonded in three dimensions, it lay typically 13% above single crystals' measured values and 50% above polycrystals', and one in ten was off by a factor of 2."}, "notes": ["The conductivity is a mean over directions, for the perfect lattice as it is at 0 K, whether or not that survives to this temperature.", "The force constants were fitted to the forces in 36 randomly displaced supercells, with Born charges found by perturbation theory with r²SCAN.", "The strongest bonds set the cubic forces' share, which says little of a loosely held atom.", "The carriers' medians are weighted by the heat that each mode carries, and that of the free path needn't be the product of the other two. These medians follow whichever modes still carry the heat, so more scattering can raise them.", "Branches are counted from the lowest at each wavevector.", "The phonons' mesh has 75 wavevectors, and a listed mode's share of the heat is that of all its equivalent wavevectors together. The modes nearest Γ also stand for the longer waves that the mesh misses, so their shares, and those of the lowest frequencies, depend on the mesh. The four-phonon rates are sampled at random, so the lifetime and share of a mode that is scattered mostly that way can be far off.", "Tunnelling between branches is in the conductivity, and is left out of the shares of the heat and of the medians.", "An element's sites are numbered in the order in which the structure lists them.", "Wavevectors q are in the reciprocal axes of the conventional cell.", "The remaining notes are on the crystal's structure and ground state.", "The gap in r²SCAN is typically 20 to 30% too narrow, by our tests."], "values": {"conductivity_W_per_m_K": 3.1, "conductivity_by_axis_W_per_m_K": {"a": 3.6, "b": 3.3, "c": 2.4}, "isotopically_pure_conductivity_W_per_m_K": 3.1, "conductivity_in_100_nm_grains_W_per_m_K": 2.3, "conductivity_by_axis_within_one_100_nm_grain_W_per_m_K": {"a": 2.2, "b": 2.6, "c": 1.9}, "frequency_below_which_heat_is_carried_in_100_nm_grains_cm-1": {"50%": 68, "90%": 245}, "percent_of_heat_by_the_lowest_three_branches_in_100_nm_grains": 55, "lattice_thermal_diffusivity_mm2_per_s": 1.4, "isochoric_heat_capacity_MJ_per_m3_K": 2.2, "heat_carriers": {"median_free_path_nm": 32, "median_speed_km_per_s": 3.1, "median_lifetime_ps": 11, "percent_of_heat_capacity_that_carries_half_the_heat": 0.51}, "frequency_below_which_heat_is_carried_cm-1": {"50%": 54, "90%": 197}, "percent_of_heat_by_frequency_cm-1": {"0 to 50": 42, "50 to 100": 32, "100 to 150": 11, "150 to 200": 5, "200 to 250": 3, "250 to 300": 3, "over 300": 4}, "percent_of_heat_by_branch": {"1": 26, "2": 34, "3": 7, "4": 0, "5": 1, "6": 0, "7 to 156": 30}, "modes_that_carry_the_most_heat": [{"branch": 2, "at": "q = (1/5, 0, 0)", "equivalent_wavevectors": 2, "frequency_cm-1": 32, "speed_km_per_s": 3.9, "lifetime_ps": 74, "percent_of_heat": 11.2}, {"branch": 2, "at": "q = (1/5, 1/5, 0)", "equivalent_wavevectors": 4, "frequency_cm-1": 43, "speed_km_per_s": 3.5, "lifetime_ps": 20, "percent_of_heat": 4.8}, {"branch": 3, "at": "q = (1/5, 0, 0)", "equivalent_wavevectors": 2, "frequency_cm-1": 42, "speed_km_per_s": 4.9, "lifetime_ps": 19, "percent_of_heat": 4.6}, {"branch": 1, "at": "q = (0, 1/5, 1/3)", "equivalent_wavevectors": 4, "frequency_cm-1": 53, "speed_km_per_s": 3.1, "lifetime_ps": 17, "percent_of_heat": 4.2}, {"branch": 1, "at": "q = (1/5, 0, 0)", "equivalent_wavevectors": 2, "frequency_cm-1": 27, "speed_km_per_s": 3.3, "lifetime_ps": 35, "percent_of_heat": 3.9}, {"branch": 2, "at": "q = (0, 1/5, 0)", "equivalent_wavevectors": 2, "frequency_cm-1": 30, "speed_km_per_s": 3.6, "lifetime_ps": 26, "percent_of_heat": 3.6}, {"branch": 1, "at": "q = (0, 1/5, 0)", "equivalent_wavevectors": 2, "frequency_cm-1": 28, "speed_km_per_s": 3.1, "lifetime_ps": 34, "percent_of_heat": 3.5}, {"branch": 1, "at": "q = (1/5, 0, 1/3)", "equivalent_wavevectors": 4, "frequency_cm-1": 49, "speed_km_per_s": 3.2, "lifetime_ps": 12, "percent_of_heat": 3.0}], "heat_capacity_weighted_anharmonic_linewidth_percent_of_frequency": 2.0, "cubic_forces_at_classical_thermal_displacements_percent_of_harmonic": 13, "four_phonon_percent_of_heat_carrying_phonons_scattering": 17, "tunnelling_percent_of_conductivity": 16}, "structure": {"cell": {"a": 8.271, "b": 8.116, "c": 9.175}, "sites": [["Sr", "4c", 0.1117, 0.25, 0.0702], ["Ge", "8d", 0.052, 0.0528, 0.6898], ["B", "8d", 0.2408, 0.0859, 0.4183], ["O", "4c", 0.3075, 0.25, 0.4357], ["O", "4c", 0.4697, 0.25, 0.8288], ["O", "8d", 0.108, 0.0862, 0.3145], ["O", "8d", 0.1246, 0.0267, 0.8674], ["O", "8d", 0.1951, 0.0038, 0.558]], "relaxed_in": "r²SCAN", "starting_structure": "a measured one from the Crystallography Open Database"}, "ground_state": {"method": "r²SCAN", "program": "dft", "energy_above_hull_meV_per_atom": 6, "magnetic_order": "none"}, "notes_on_the_results": {"notes": ["The conductivity would be 27% higher without four-phonon scattering, and unchanged in the relaxation-time approximation.", "Our own correction for the longest sound waves, which phono3py's mesh samples poorly, gives 15% of the conductivity.", "The grains' walls are taken to scatter every phonon. The conductivity in grains includes 0.48 W/(m K) of tunnelling, which was calculated again with the walls' scattering added to the modes' widths. The values by axis within one grain include tunnelling.", "Tunnelling isn't calculated again for the mean values without four-phonon scattering and with one isotope of each element, but is held at 0.48 W/(m K).", "By the fitted force constants, the lowest optical mode at Γ is 71 cm⁻¹, with 57% of its kinetic energy on O (22% on O5 and 20% on O1) and 36% on Sr; and the lowest mode of the waves that double the cell, at q = (0, 1/2, 0), is 59 cm⁻¹, moving the atoms mostly along a, with 39% of its kinetic energy on O (15% on O4 and 10% on O3), 31% on Ge and 24% on Sr. A mode can be low because its atoms are heavy, so these shares needn't show which atom is held most loosely.", "A separate calculation of its harmonic spectrum, by frozen waves, found no imaginary mode at its own wavevectors."]}, "run_times": {"this_property": ["Drawing of randomly displaced supercells: 6 s on 4 vCPUs (AMD EPYC).", "r²SCAN single point, 40 runs: from 13 s (156 atoms, 2 k-points) to 70 s (260 atoms, 3 k-points) on 16 vCPUs (AMD EPYC), summing to 20 min.", "r²SCAN DFPT permittivity and Born charges with their ground state (52 atoms, 3×3×3 k-mesh, further k-points of its own for the field's response): 41 s on 16 vCPUs (AMD EPYC).", "phono3py and FourPhonon, phonon Boltzmann transport with three-phonon scattering and randomly sampled four-phonon processes, after a fit of force constants to given forces (52 atoms, 75 three-phonon q-points): 9.2 min on 16 vCPUs (AMD EPYC).", "Together these used 7.9 vCPU-hours."]}}